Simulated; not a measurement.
{"formula": "CsUO3", "space_group": "Pm-3m", "property": "magnetic ground state among collinear orders", "method": {"name": "r²SCAN+U (U = 1 eV on uranium)", "program": "dft", "known_error": "On oxides and halides of Ce and uranium we have tested it on only two measured magnets, which are too few to give its error."}, "notes": ["The moments are spins alone, and a site's is that within a sphere whose radius is about 0.4 of its atom's shortest bond.", "The values with spin–orbit coupling rest on a further run, with no atom moved and the spins started along c. All the others leave it out. A small change in an actinide's spin doesn't show that the coupling matters little.", "The moments on uranium are the spins alone, without the orbital moment, which opposes the spin and is usually as large or larger. The real moments on uranium, and their order, may be quite different, or they may vanish.", "In our tests on UO₂, CeO₂ and CeF₃, the gap in r²SCAN+U was about 1 to 3 eV too narrow (against the measured gaps in Chen and Kaltsoyannis, J. Phys. Chem. C 126, 11426, 2022; Lukens et al., Chemical Science, 2023; and Itoh et al., Journal of Luminescence, 2009).", "With spin–orbit coupling a gap in r²SCAN+U is usually too narrow, so it needn't be nearer the real one than the gap without."], "caution": "Some of these results are doubtful; see the notes after them.", "values": {"magnetic_order": "antiferromagnetic", "kind_of_order_is_decided_in_this_method": true, "net_moment_μB_per_formula_unit": 0.0, "site_moments_μB": {"U": [0.96, -0.96]}, "with_spin_orbit": {"sizes_of_spin_moments_μB": {"U": 0.89}}, "without_it_on_the_same_k_points": {"sizes_of_spin_moments_μB": {"U": 0.96}}, "list_of_orders": [{"order": "the ground state's order (spins opposed in all of the U–U pairs at 4.39 Å)", "energy_meV_per_magnetic_atom": -15.5}, {"order": "spins opposed in 2/3 of the U–U pairs at 4.39 Å", "energy_meV_per_magnetic_atom": -10.1}, {"order": "spins opposed in 1/3 of the U–U pairs at 4.39 Å", "energy_meV_per_magnetic_atom": -5.2}, {"order": "parallel spins", "energy_meV_per_magnetic_atom": 0}]}, "structure": {"cell": {"a": 4.39}, "sites": [["Cs", "1a", 0, 0, 0], ["U", "1b", 0.5, 0.5, 0.5], ["O", "3c", 0, 0.5, 0.5]], "relaxed_in": "r²SCAN+U (U = 1 eV on uranium)", "starting_structure": "a calculated one from the Materials Project"}, "ground_state": {"method": "r²SCAN+U", "program": "dft", "energy_above_hull_meV_per_atom": 0}, "notes_on_the_results": {"notes": ["By their coarse meshes of k-points, the list's energies can be several meV off.", "Spins are opposed in all of the U–U pairs at 4.39 Å and in none at 6.21 Å. The spins form alternating (111) layers, 2.5 Å apart. The pairs that O bridges at over 140° are U–O–U at 4.39 Å (180°), all opposed.", "This is the lowest state found from five collinear starts. The list's distances and energies, per U, are from rougher runs with fewer k-points, on the structure relaxed from parallel spins. With the full k-points, and relaxed only where that promised a gain, this state lies 15.6 meV per U below parallel spins. Relaxing this order promised next to no gain, so its structure is the one to which the parallel start relaxed. The list leaves out the state without moments, which lies at +886.", "The electrons with a U may settle in several states, and this is the lowest that a search found in this cell."]}}